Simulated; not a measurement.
{"formula": "Zr2TiZn6", "space_group": "P6/mmm", "property": "relaxed structure and formation energy", "method": {"name": "r²SCAN", "program": "dft", "known_error": "On alloys and other crystals with few anions or none in our tests, it missed measured formation enthalpies by 0.05 eV per atom and volumes by 1.5% on average. Its competing phases and elements may have used any of our builds. Put on one zero, their energies agreed within 0.13 meV per atom in nine of ten, but about one magnetic run in fifty ended in another state."}, "notes": ["A learned potential took the relaxation's first steps, and DFT finished it. No distortion of lower symmetry was looked for, except any that an order of spins or orbitals brings, so the crystal may be unstable against one.", "The hull is built from a list of measured and predicted phases of these elements, in the same method. Most of those were relaxed by a learned potential and then loosely by DFT, which in a few left the potential's cell as it was.", "In our tests the cohesive energies of 22 transition metals missed by 0.4 eV per atom on average, and a compound carries its elements' errors in proportion.", "The states at the Fermi level are averaged over about 0.1 eV.", "The formation energy is relative to ω-Zr (lower in r²SCAN than its usual form), ω-Ti (lower in r²SCAN than its usual form) and hcp Zn.", "Our list of phases has no other structure of this formula, so none was compared.", "r²SCAN can give a metal moments that are too large, or that the real one lacks, and can choose the wrong order."], "structure": {"cell": {"a": 7.414, "c": 3.096}, "sites": [["Zr", "2c", "1/3", "2/3", 0], ["Ti", "1a", 0, 0, 0], ["Zn", "6k", 0.3292, 0, 0.5]], "relaxed_in": "r²SCAN", "before_relaxation": {"source": "a calculated one from the Alexandria database", "space_group": "P6/mmm", "cell": {"a": 7.507, "c": 3.091}, "sites": [["Zr", "2c", "1/3", "2/3", 0], ["Ti", "1a", 0, 0, 0], ["Zn", "6k", 0.3287, 0, 0.5]]}}, "values": {"formation_energy_eV_per_atom": -0.289, "energy_above_hull_meV_per_atom": 61, "cohesive_energy_eV_per_atom": 3.05, "band_gap_eV": 0.0, "states_at_fermi_level_per_eV_per_atom": 0.68, "unenhanced_sommerfeld_coefficient_mJ_per_K2_per_mol_of_atoms": 1.61, "density_g_per_cm3": 7.02, "volume_Å3_per_atom": 16.37, "magnetic_order": "antiferromagnetic", "kind_of_order_is_decided_in_this_method": true, "net_moment_μB_per_formula_unit": 0.0, "dimensions_of_bonding": 3, "is_polar": false, "nearest_neighbours_Å": {"Zn–Zn": 2.44, "Ti–Zn": 2.89, "Zr–Zn": 2.93}, "neighbours": {"Zr": "12 Zn at 2.93 Å and 2 Zr at 3.10 Å", "Ti": "12 Zn at 2.89 Å and 2 Ti at 3.10 Å", "Zn": "5 Zn (2 at 2.44, 1 at 2.53 and 2 at 3.10 Å), 2 Ti at 2.89 Å and 4 Zr at 2.93 Å"}, "lowest_mixture_of_other_formulas": [{"formula": "ZrTiZn4", "space_group": "F-43m", "share_of_atoms": 0.667, "formation_energy_eV_per_atom": -0.337, "structure_is_from": "Alexandria"}, {"formula": "ZrZn2", "space_group": "Fd-3m", "share_of_atoms": 0.333, "formation_energy_eV_per_atom": -0.374, "structure_is_from": "the Materials Project"}], "energy_above_that_mixture_meV_per_atom": 61}, "run_times": {"relaxation_and_ground_state": ["The learned potential PET-MAD, first guess at the structure, which DFT may not use (9 atoms): 16 s on 4 vCPUs (AMD EPYC).", "r²SCAN single point, 7 runs (9 atoms): from 4 s (300 k-points, light settings) to 34 s (768 k-points, spin-polarised) on 4 vCPUs (AMD EPYC), summing to 2.2 min.", "r²SCAN single point, 4 runs (spin-polarised): from 12 s (18 atoms, 216 k-points, light settings) to 50 s (36 atoms, 144 k-points, light settings) on 16 vCPUs (AMD EPYC), summing to 2.0 min.", "r²SCAN relaxation, 4 runs (spin-polarised): from 14 s (9 atoms, 300 k-points, 5 steps) to 96 s (18 atoms, 384 k-points, 4 steps) on 16 vCPUs (AMD EPYC), summing to 2.4 min.", "r²SCAN single point, 2 runs (spin-polarised, light settings): 79 s (18 atoms, 216 k-points) and 98 s (36 atoms, 75 k-points) on 16 vCPUs (AMD EPYC).", "r²SCAN single point (18 atoms, 150 k-points, spin-polarised, light settings): 47 s on 4 vCPUs (AMD EPYC).", "r²SCAN single point with band energies (18 atoms, 384 k-points, bands at 167 k-points, spin-polarised): 61 s on 16 vCPUs (AMD EPYC).", "Together these used 2.4 vCPU-hours."]}}